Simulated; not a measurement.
{"formula": "Ba2Sr8Pd", "space_group": "P-1", "property": "orbital make-up of the electronic states", "method": {"name": "r²SCAN, with Löwdin's projections of the states", "program": "our DFT code", "known_error": "In our tests on 61 crystals, our DFT code and VASP agreed within 0.05 eV on a centre and 1 point on a share nine times in ten, but another choice of orbitals often changes a share by 10 to 60% of itself, and typically moves a centre by 0.1 eV, or by 0.3 for an early metal's d and 0.7 for a metal's p."}, "notes": ["Our DFT code projects the states on free atoms' orbitals, made orthogonal by Löwdin's method, and our own script averages over energy, so counts and shares are approximate.", "The remaining notes are on the crystal's structure and ground state.", "r²SCAN can give a metal moments that are too large, or that the real one lacks, and can choose the wrong order."], "caution": "Some of these results are doubtful; see the notes after them.", "structure": {"cell": {"a": 7.593, "b": 7.571, "c": 11.581, "alpha": 71.04, "beta": 83.65, "gamma": 71.12}, "sites": [["Ba", "2i", 0.25, 0.4488, 0.6001], ["Sr", "2i", 0.245, 0.2405, 0.0033], ["Sr", "2i", 0.2459, 0.6575, 0.1912], ["Sr", "2i", 0.2458, 0.8498, 0.8054], ["Sr", "2i", 0.2506, 0.0541, 0.3973], ["Pd", "1a", 0, 0, 0]], "relaxed_in": "r²SCAN", "starting_structure": "a calculated one from the Alexandria database"}, "values": {"filled_shells": null, "shares_at_the_fermi_level_percent": null}, "ground_state": {"method": "r²SCAN", "program": "our DFT code", "energy_above_hull_meV_per_atom": 2, "magnetic_order": "ferromagnetic", "kind_of_order_is_decided_in_this_method": false}, "notes_on_the_results": {"notes": ["A run for this analysis departs from the ground state's: a moment differs by 0.83 μB. So one of the two isn't converged, or they are in different states. For that reason its figures, which follow, don't count as the crystal's values. Filled states per atom, of the shells that this analysis covers, with their centre, and in brackets their mean energies around the 10% and the 90% mark: Ba 5p, 6.0 electrons at −14.78 eV (−14.88 to −14.70); Pd 4d, 9.7 electrons at −3.12 eV (−3.17 to −3.08). Energies are from the Fermi level, and states are counted down to −12 eV, or −17 for Ba 5p. A shell may have gaps between its marks, and a little weight in a distant band can pull either one far out.", "A run for this analysis departs from the ground state's: a moment differs by 0.83 μB. So one of the two isn't converged, or they are in different states. For that reason its figures, which follow, don't count as the crystal's values. States at the Fermi level, per eV and per atom of each element: Ba 5d 1.276, Sr 4d 0.659 and Pd 4d 0.022. So the states there are 26% Ba 5d, 53% Sr 4d and 21% in other orbitals. The d shells of Ba and Sr are wide enough to take in part of their neighbours' states, so their shares can be too high. All the states, of both spins, per eV and atom: 0.897 at the Fermi level. Below it they average 0.872 over 0.3 eV and 0.792 over 1.5 eV, and above it 1.226 and 1.652. Within 1.5 eV of the Fermi level, and averaged over about 0.1 eV, that density is highest (1.97) at +1.10 eV. It is lowest (0.52) at the lower end of that range.", "The remaining notes are on the crystal's structure and ground state.", "The magnetic order is undecided, since a rougher run with opposed spins, which are slight within the atomic spheres, ended near or below parallel spins and wasn't followed up."]}, "run_times": {"this_property": ["Our DFT code, r²SCAN single point with density of states, 8 runs (11 atoms, 540-point k-mesh for the density of states, spin-polarised): from 8.9 min (100 k-points) to 22 min (320 k-points) on 16 vCPUs (AMD EPYC), summing to 2.0 h.", "Of these, the runs added for the analysis of the shells (methods run: r²SCAN) used 16 vCPU-hours.", "Of these, the runs added for the analysis of the Fermi level (methods run: r²SCAN) used 16 vCPU-hours.", "A calculation may also rest on runs that weren't added for it."]}}